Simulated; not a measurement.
{"formula": "Cr8Fe", "space_group": "I4/mmm", "property": "plasma frequency and Fermi velocity", "method": {"name": "r²SCAN", "program": "The DFT code and BoltzTraP2 26.3.1", "known_error": "In our tests on 28 metals, its plasma frequencies missed the measured ones by 13% in the median and were mostly too high, most of all in the magnets Fe and FeSn, at 1.7 and 2.6 times the measured."}, "notes": ["BoltzTraP2 interpolated the bands from 1548 irreducible k-points. The sums over the Fermi surface are at 300 K, without spin–orbit coupling. The plasma frequency is Drude's, unscreened. All electrons are taken to have one mean free path λ, which isn't calculated. Correlations that make electrons heavier are left out.", "These are the figures of the magnetic order that is given, and can change much with that order.", "The remaining notes are on the crystal's structure and ground state.", "r²SCAN puts the magnetic metals Cr, Fe and Co too low in energy beside many of their compounds, so one that has been made can seem unstable, most of all where that element is among its competing phases.", "r²SCAN can give a metal moments that are too large, or that the real one lacks, and can choose the wrong order."], "structure": {"cell": {"a": 8.792, "c": 2.95}, "sites": [["Cr", "8h", 0.3348, 0.3348, 0], ["Cr", "8i", 0.3307, 0, 0], ["Fe", "2a", 0, 0, 0]], "relaxed_in": "r²SCAN", "starting_structure": "a calculated one from the Alexandria database"}, "values": {"plasma_frequency_eV": 1.54, "rms_fermi_velocity_1e5_m_per_s": 2.63, "resistivity_times_mean_free_path_1e-16_ohm_m2": 76.4, "lowest_plasma_frequency_eV": 1.43, "highest_plasma_frequency_eV": 1.73, "resistivity_times_mean_free_path_along_best_axis_1e-16_ohm_m2": 48.3, "resistivity_times_mean_free_path_along_worst_axis_1e-16_ohm_m2": 108}, "ground_state": {"method": "r²SCAN", "program": "dft", "energy_above_hull_meV_per_atom": 96, "magnetic_order": "antiferromagnetic"}, "notes_on_the_results": {"notes": ["The plasma frequency is 1.43 eV in the ab plane and 1.73 along c, with a root mean square of 1.54. On their own k-mesh, these sums have 0.17 states per eV and atom at the Fermi level.", "The resistivity times λ is 108 × 10⁻¹⁶ Ω m² in the ab plane and 48.3 along c, with a harmonic mean of 76.4."]}, "run_times": {"this_property": ["r²SCAN single point with band energies, 14 runs (18 atoms, 384 k-points, spin-polarised): from 23 s (bands at 50 k-points) to 1.7 min (bands at 320 k-points) on 16 vCPUs (AMD EPYC), summing to 15 min.", "BoltzTraP2, band interpolation and Boltzmann transport, 5 runs (18 atoms): from 6 s (18 bands, 50 irreducible k-points) to 32 s (22 bands, 1,548 irreducible k-points) on 4 vCPUs (AMD EPYC), summing to 67 s.", "Together these used 4.0 vCPU-hours."]}}